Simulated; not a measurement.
{"formula": "Li3Tl3ZnBr8", "space_group": "R-3m", "property": "relaxed structure and formation energy", "method": {"name": "r²SCAN+rVV10", "program": "our DFT code"}, "notes": ["A learned potential took the relaxation's first steps, and DFT finished it. No distortion of lower symmetry was looked for, except any that an order of spins or orbitals brings, so the crystal may be unstable against one.", "The values with spin–orbit coupling rest on a further run, with no atom moved. All the others leave it out. In our tests on six compounds, our DFT code and VASP differed by 0.01 eV per atom on average in the coupling's effect on the formation energy.", "The hull is built from a list of measured and predicted phases of these elements, in the same method. Most of those were relaxed by a learned potential and then loosely by DFT, which in a few left the potential's cell as it was.", "Without spin–orbit coupling, which lowers free atoms of Tl, Pb, Bi and Po, the cohesive energy is too high.", "A label such as Br1 counts that element's sites, in the structure's order.", "The formation energy is relative to bcc Li, hcp Tl, hcp Zn and solid Br₂.", "Our list of phases has no other structure of this formula, so none was compared.", "Without spin–orbit coupling, the gap in r²SCAN+rVV10 of a halide of Tl or Pb is typically about 10% too narrow.", "With spin–orbit coupling a gap in r²SCAN+rVV10 is usually too narrow, so it needn't be nearer the real one than the gap without."], "structure": {"cell": {"a": 7.923, "c": 22.993}, "sites": [["Li", "9d", 0.5, 0, 0.5], ["Tl", "9e", 0.5, 0, 0], ["Zn", "3b", 0, 0, 0.5], ["Br", "6c", 0, 0, 0.2315], ["Br", "18h", 0.161, 0.839, 0.5635]], "relaxed_in": "r²SCAN+rVV10", "before_relaxation": {"source": "a calculated one from the Alexandria database", "space_group": "R-3m", "cell": {"a": 8.139, "c": 23.146}, "sites": [["Li", "9d", 0.5, 0, 0.5], ["Tl", "9e", 0.5, 0, 0], ["Zn", "3b", 0, 0, 0.5], ["Br", "6c", 0, 0, 0.2315], ["Br", "18h", 0.1597, 0.8403, 0.5632]]}}, "values": {"formation_energy_eV_per_atom": -1.225, "energy_above_hull_meV_per_atom": 65, "cohesive_energy_eV_per_atom": 2.92, "band_gap_eV": 2.2, "gap_is_direct": false, "least_direct_gap_eV": 2.91, "density_g_per_cm3": 5.33, "volume_Å3_per_atom": 27.78, "magnetic_order": "none", "formation_energy_with_spin_orbit_eV_per_atom": -1.19, "band_gap_with_spin_orbit_eV": 2.03, "least_direct_gap_with_spin_orbit_eV": 2.71, "dimensions_of_bonding": 3, "is_polar": false, "nearest_neighbours_Å": {"Zn–Br": 2.65, "Li–Br": 2.73, "Tl–Br": 3.27}, "neighbours": {"Li": "6 Br (2 at 2.73 and 4 at 2.75 Å) [LiBr₆ octahedron, angles 84 to 96°]", "Tl": "6 Br at 3.27 Å", "Zn": "6 Br at 2.65 Å [ZnBr₆ octahedron]", "Br1": "3 Li at 2.73 Å and 3 Tl at 3.27 Å", "Br2": "1 Zn at 2.65 Å, 2 Li at 2.75 Å and 2 Tl at 3.27 Å"}, "shortest_distances_of_other_pairs_Å": {"Li–Li": 3.96, "Li–Zn": 3.96, "Tl–Tl": 3.96}, "lowest_mixture_of_other_formulas": [{"formula": "Tl3ZnBr5", "space_group": "I4/mcm", "share_of_atoms": 0.6, "formation_energy_eV_per_atom": -0.993, "structure_is_from": "Alexandria"}, {"formula": "LiBr", "space_group": "Fm-3m", "share_of_atoms": 0.4, "formation_energy_eV_per_atom": -1.736, "structure_is_from": "the Materials Project"}], "energy_above_that_mixture_meV_per_atom": 65}, "notes_on_the_results": {"notes": ["Through its 6 Br, Li shares edges with 4 Li, 4 Tl and 2 Zn, and corners with 6 Tl. Through its 6 Br, Tl shares edges with 4 Li, 4 Tl and 2 Zn, and corners with 6 Li. Through its 6 Br, Zn shares edges with 6 Li and 6 Tl.", "No moments survive from a start with parallel spins.", "The band gap is indirect, from the zone-boundary point k = (0, 0, 1.5) to Γ. The least direct gap lies at the zone-boundary point k = (0, 0, 1.5). Here k is in the reciprocal axes of the conventional cell."], "on_the_method": {"known_error": "On compounds with a large volume per atom in our tests, it missed measured formation enthalpies by 0.06 eV per atom and volumes by 1.7% on average. Its competing phases and elements may have used any of our builds. Put on one zero, their energies agreed within 0.13 meV per atom in nine of ten, but about one magnetic run in fifty ended in another state."}}, "run_times": {"relaxation_and_ground_state": ["The learned potential PET-MAD, first guess at the structure, which DFT may not use (15 atoms): 14 s on 4 vCPUs (AMD EPYC).", "Our DFT code, r²SCAN+rVV10 single point, 2 runs (15 atoms): 10 s (16 k-points) and 13 s (25 k-points, spin-polarised) on 4 vCPUs (Intel Xeon).", "Our DFT code, r²SCAN+rVV10 relaxation, 2 runs (15 atoms): 5 s (100 k-points, 2 steps) and 10 s (25 k-points, 6 steps) on 16 vCPUs (Intel Xeon).", "Our DFT code, r²SCAN+rVV10 single point with band energies (15 atoms, 25 k-points, bands at 38 k-points): 7 s on 16 vCPUs (Intel Xeon).", "Our DFT code, r²SCAN+rVV10 single point with band energies (15 atoms, 25 k-points, bands at 6 k-points): 12 s on 4 vCPUs (Intel Xeon).", "Our DFT code, r²SCAN+rVV10+SOC single point with band energies, 2 runs (15 atoms, 16 k-points): 10 s (bands at 9 k-points) and 10 s (with a search for the band edges over many further k-points) on 16 vCPUs (Intel Xeon).", "Together these used 14 vCPU-minutes."]}}